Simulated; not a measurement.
{"formula": "Nb3TeICl6", "space_group": "P3m1", "property": "refractive index and optical absorption", "method": {"name": "r²SCAN+rVV10 by independent particles, moved to HSE06's gap, without excitons, local fields, phonons or spin–orbit coupling", "program": "dft", "known_error": "In our tests on 54 crystals with direct gaps over 1.2 eV, it missed the refractive index measured below the gap by 3% on average, while Abbe numbers were about a quarter too high, and absorption near the edge was often only half the measured."}, "notes": ["Local fields would lower the index and the absorption most for light polarised perpendicular to its layers. In our tests on four layered semiconductors, that index less the one within the layers was 0.2 to 0.6 too high, so a large birefringence may be half the real one, and a small one many times too small or of the wrong sign. If p, d or f levels of Te and I form a band edge, spin–orbit coupling mixes them, which can brighten a weak or forbidden transition, though not one that parity forbids.", "The onsets share the error of HSE06's gap. We have no test on such crystals, and in our tests on other compounds of early transition metals HSE06 was usually wider than the measured gap, mostly an edge of absorption, by 0.4 to 1.0 eV."], "caution": "The crystal's structure or ground state is in some doubt; see the notes after the results.", "structure": {"cell": {"a": 7.022, "c": 6.645}, "sites": [["Nb", "3d", 0.1379, 0.8621, 0], ["Te", "1a", 0, 0, 0.3203], ["I", "1b", "1/3", "2/3", 0.7284], ["Cl", "3d", 0.4976, 0.5024, 0.1898], ["Cl", "3d", 0.8357, 0.1643, 0.7688]], "relaxed_in": "r²SCAN+rVV10", "starting_structure": "a calculated one, made by putting other elements into a structure from the Materials Project or the Crystallography Open Database and relaxing it with the learned potential PET-OMat"}, "values": {"refractive_index_at_long_wavelengths": 2.58, "electronic_permittivity": 6.65, "refractive_index_at_589_nm": 2.52, "refractive_index_at_589_nm_by_polarisation": {"across c": 2.39, "along c": 2.79}, "birefringence_at_long_wavelengths": 0.255, "birefringence_at_589_nm": 0.408, "abbe_number": null, "onset_of_direct_absorption_at_1_per_μm_eV": 1.57, "onset_above_band_gap_eV": 0.0, "onset_of_direct_absorption_at_10_per_μm_eV": 1.92, "direct_absorption_at_589_nm_per_μm": 4.1, "efficiency_of_an_ideal_solar_cell_0.5_μm_thick_by_direct_absorption_percent": 27.9}, "ground_state": {"method": "r²SCAN+rVV10", "program": "dft", "energy_above_hull_meV_per_atom": 8, "magnetic_order": "none"}, "notes_on_the_results": {"notes": ["Every transition is moved up by 0.67 eV, which makes the least direct gap 1.57 eV, as in HSE06. That is also its band gap.", "The transition across r²SCAN+rVV10's least direct gap, at M, is weak: its Kane energy 2|p|²/m is 0.08 eV, as a mean over polarisations (0.12 across c and 0.00 along c). The first transition at that point whose mean Kane energy is 1 eV or more lies 2.21 eV higher.", "The polarisations' onsets lie close together: their spread, from where one reaches 1 per μm to where all do, is 0.07 eV.", "Up to 9 eV, the mean ε₂, smoothed by 0.1 eV, has 7 peaks, of which the lowest in energy and the most prominent are 2.4 at 1.8 eV, 3.3 at 2.5 eV, 9.0 at 3.8 eV and 9.9 at 5.3 eV.", "Light of 589 nm lies above the direct gap, so the index there is the real part of a complex one, which we haven't tested and which can change fast with the wavelength. The mean index doesn't rise from 656 nm to 486, where it is 2.77 and 2.60, so it has no Abbe number.", "Sunlight (AM1.5G) offers 26.7 mA/cm² above the band gap of 1.57 eV, of which a film 500 nm thick on a mirror, with no reflection at its front, absorbs 24.0. With only the radiative loss of a perfect absorber with that gap, a film's efficiency would be 27.9%.", "The remaining notes are on the crystal's structure and ground state.", "At its size, the gap in r²SCAN+rVV10 is typically 20 to 40% too narrow, by our tests, and can be under half the real one."]}, "run_times": {"this_property": ["HSE06 single point with band energies (11 atoms, 4×4×4 k-mesh, bands at 2 k-points): 49 s on 16 vCPUs (Intel Xeon).", "r²SCAN+rVV10 single point with independent-particle optics (11 atoms, 150 k-points, 124 bands, k·p interpolation between the k-points): 45 s on 4 vCPUs (AMD EPYC).", "r²SCAN+rVV10 single point with independent-particle optics (11 atoms, 150 k-points, 1 k-point for the optics, 32 empty bands): 71 s on 4 vCPUs (Intel Xeon).", "Together these used 21 vCPU-minutes."]}}